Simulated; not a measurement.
{"molecule": "SiHMe3", "what": "How trimethylsilane ionises, takes up an electron and breaks into ions, in the gas", "formula": "C3H10Si", "ligands": {"Me": "methyl"}, "about": "Each species is calculated as one molecule in vacuum, in its lowest form found. Molecules are chosen to fill series, and some have never been made.", "series": ["The ions of MHMe3, in the gas", "The ions of SiMe3X, in the gas", "The ions of SiHX3, in the gas", "The ions of SiH₄₋ₙMeₙ, in the gas", "The ions of SiHMeₙ, in the gas", "Ions by the loss of H from MHMe3, in the gas", "Ions by the loss of X from SiMe3X, in the gas", "Ions by the loss of H from SiHX3, in the gas", "Ions by the loss of H from SiH₄₋ₙMeₙ, in the gas", "Ions by the loss of H from SiHMeₙ, in the gas", "Ions by the loss of Me from MHMe3, in the gas", "Ions by the loss of Me from SiMe3X, in the gas", "Ions by the loss of X from SiHX3, in the gas", "Ions by the loss of Me from SiH₄₋ₙMeₙ, in the gas", "Ions by the loss of Me from SiHMeₙ, in the gas"], "method": {"program": "PySCF 2.15.1, with density fitting. Our own code converges most of its orbitals, by direct minimisation, moves the atoms, and does some of its sums in a faster order.", "structures": "Relaxed in ωB97X-D3(BJ) and def2-TZVP (def2-SVP on C and H past 12 atoms), with core potentials beyond Kr, and with diffuse s and p functions for an anion. Differences of its forces gave the harmonic vibrations. Hirshfeld's charges and spins rest on spherical, spin-restricted Hartree–Fock atoms in their ground configurations, with fractional fillings.", "search": "A neutral's shapes, conformers and spins were searched with the learned potential OrbMol-v2, and then with DFT. Each ion was relaxed in its likely spins, first in def2-SVP, from the neutral's structure, from forms that the potential proposed and, with up to 8 atoms, from stretched and bent ones. It's the lowest form that any start reached, even if its bonds changed. Other isomers weren't searched for, and may lie lower.", "energies": "Differences of single points on those structures, with all electrons and scalar relativity (X2C), in x2c-TZVPPall with diffuse s, p and d functions (on H, x2c-TZVPall with a diffuse s). Each electronic state is the lowest found in ωB97X-D3(BJ), and the other methods start from it. Open shells are unrestricted, and so is a singlet where that was found to lower it. The main method is ωB97M-V, whose VV10 term is added after convergence, and B2GP-PLYP is a double hybrid. Each species has the spin that is lowest in ωB97M-V, unless all three other functionals put another lower. PBE0, and r²SCAN more so, tend to spread a hole or an extra electron too widely, which makes such ions too stable. An anion counts only if it holds its electron, in ωB97M-V and at its own structure, since the energy of one that doesn't depends on the basis.", "CCSD(T)": "On BHandHLYP's determinant of the same state, in x2c-QZVPPall with diffuse s to f functions (on H, x2c-TZVPPall with diffuse s and p). The empty orbitals are cut to the natural ones with fillings over about 10⁻⁴, and MP2 adds the rest. The valence is correlated, with the outer core of groups 1 to 12 and the filled d shell of groups 13 and 14. It isn't extrapolated to a complete basis.", "shared_terms": "Every method's value includes the same spin–orbit shift, from two-component X2C with Boettger's screening, in a split-valence basis, with 30% exact and 70% non-collinear Slater exchange, whose spin part is scaled where a transition metal's spin would otherwise change. In tests that scaling itself lowered a state by up to 0.14 eV (2% of an ionisation energy), and which states had it isn't recorded. The shift can also miss much of a degenerate level's lowering, which matters most in small radicals of heavy metals. Adiabatic values and thresholds are for 0 K, with the same unscaled zero-point energies. Vertical ones have none. An affinity is positive where the anion lies below the neutral.", "neutrals_whose_search_was_refined_in_PBE0-D3(BJ)_in_dft": ["SiHMe3", "SiMe3", "SiHMe2", "CH3"]}, "checks_against_measurements": ["On 58 measured vertical ionisation energies of main-group molecules (all closed-shell, and mostly halides, hydrides and organics), ωB97M-V is off by a mean of 0.14 eV (1.3%), which passes the limit of 3% that was set beforehand, as do its trends. It had no case like this one, so this counts as unchecked.", "On 34 measured adiabatic ionisation energies of main-group molecules (mostly small hydrides, halides and alkyls, and none of Ga, In, Sn or Zn), ωB97M-V is off by a mean of 0.16 eV (1.6%), which passes the limit of 3% that was set beforehand, as do its trends. It had no case like this one, so this counts as unchecked.", "On 16 measured thresholds of dissociative ionisation (of halomethanes, three hydrides and three carbonyls), ωB97M-V is off by a mean of 0.25 eV (2.1%), which passes the limit of 3% that was set beforehand, as do its trends. It had no case like this one, so this counts as unchecked.", "Vertical affinities and the other thresholds have no check of their own."], "check_of_the_search": "120 of these molecules, of up to 25 atoms, were drawn at random and calculated again from other starts, with twice the search. Of 63 main-group ones, 59 kept their ionisation energies and adiabatic affinity within 0.05 eV (about 0.5% of an ionisation energy), and in 1 a value changed by over 0.2 eV or only one search found the ion. Of 57 with a transition metal, 54 kept their ionisation energies and adiabatic affinity within 0.05 eV (about 0.5% of an ionisation energy), and in none a value changed by over 0.2 eV or only one search found the ion.", "check_in_a_second_code": "Psi4 1.11 repeated ωB97M-V's single points for 56 small molecules drawn at random, from its own first guess and with no search for the electronic state. Of 99 adiabatic ionisation energies and affinities, 88 agree within 0.02 eV (about 0.2% of an ionisation energy, or 1% of an affinity), and 9 differ by over 0.1 eV. In 8 of those Psi4's total energies are the higher, as they would be if it stopped in a higher state. The median difference is 0.3 meV. ", "ionisation": {"vertical_ionisation_energy": {"eV": {"ωB97M-V": 10.73, "PBE0-D3(BJ)": 10.48, "r²SCAN-D4": 10.28, "B2GP-PLYP-D3(BJ)": 10.76, "CCSD(T)": 10.9}, "agreement": "They agree on its sign, and span 0.62 eV (6% of ωB97M-V's).", "of_which_eV": {"spin–orbit": -0.01}}, "adiabatic_ionisation_energy": {"eV": {"ωB97M-V": 9.62, "PBE0-D3(BJ)": 9.49, "r²SCAN-D4": 9.39, "B2GP-PLYP-D3(BJ)": 9.58, "CCSD(T)": 9.71}, "agreement": "They agree on its sign, and span 0.32 eV (3% of ωB97M-V's).", "of_which_eV": {"zero-point": -0.1, "spin–orbit": 0.0}}, "the_ion's_relaxation_from_the_neutral's_structure_in_ωB97M-V_eV": -1.01, "the_orbital_that_is_emptied_in_ωB97M-V": {"percent_on": {"C 2p": 63, "Si 3p": 18, "H 1s": 14}, "rms_radius_Å": 1.9, "without_that_electron_it_is_a": "doublet"}}, "attachment": {"notes": ["At the neutral's structure, SiHMe3⁻ isn't bound in these calculations, so no vertical affinity is given.", "No form of SiHMe3⁻ was found that holds its electron and lies less than 1 eV above SiHMe3, in ωB97X-D3(BJ) and without zero-point energy."]}, "breaking": {"a_threshold_is": "The least energy that an electron has to bring, for two parts at rest in their lowest forms. An ion can appear later than that, since no barrier or rate of breaking is calculated, and attachment happens only at the molecule's resonances, which aren't calculated either. A negative threshold means that the step gives out energy. To break a bond into neutrals or an ion pair, an electron usually has to excite the molecule first, which can take several eV more than the energy given. Only the breaks that are listed were calculated, and another, such as one within a ligand or the loss of H2 or HX, may need less.", "breaks": [{"parts": [{"species": "SiMe3", "name": "trimethylsilyl radical", "spins": {"SiMe3": "doublet", "SiMe3⁺": "singlet", "SiMe3⁻": "singlet"}, "in_ωB97M-V_eV": {"adiabatic ionisation energy": 6.05, "adiabatic electron affinity": 0.92}}, {"species": "H", "name": "hydrogen atom", "spins": {"H": "doublet", "H⁺": "singlet", "H⁻": "singlet"}, "in_ωB97M-V_eV": {"adiabatic ionisation energy": 13.45, "adiabatic electron affinity": 0.76}}], "thresholds": [{"bond dissociation energy at 0 K": "SiHMe3 → SiMe3 + H", "eV": {"ωB97M-V": 4.05, "PBE0-D3(BJ)": 3.79, "r²SCAN-D4": 3.81, "B2GP-PLYP-D3(BJ)": 3.92, "CCSD(T)": 4.01}, "agreement": "They agree on its sign, and span 0.26 eV (6% of ωB97M-V's).", "of_which_eV": {"zero-point": -0.25, "spin–orbit": 0.0}}, {"dissociative ionisation": "e⁻ + SiHMe3 → SiMe3⁺ + H + 2 e⁻", "eV": {"ωB97M-V": 10.1, "PBE0-D3(BJ)": 10.03, "r²SCAN-D4": 10.1, "B2GP-PLYP-D3(BJ)": 10.08, "CCSD(T)": 10.27}, "agreement": "They agree on its sign, and span 0.24 eV (2% of ωB97M-V's).", "of_which_eV": {"zero-point": -0.27, "spin–orbit": 0.0}, "dissociation_energy_of_SiHMe3⁺_into_these_in_ωB97M-V_eV": 0.48}, {"dissociative ionisation": "e⁻ + SiHMe3 → SiMe3 + H⁺ + 2 e⁻", "eV": {"ωB97M-V": 17.5, "PBE0-D3(BJ)": 17.43, "r²SCAN-D4": 17.41, "B2GP-PLYP-D3(BJ)": 17.49, "CCSD(T)": 17.61}, "agreement": "They agree on its sign, and span 0.20 eV (1% of ωB97M-V's).", "of_which_eV": {"zero-point": -0.25, "spin–orbit": 0.0}, "dissociation_energy_of_SiHMe3⁺_into_these_in_ωB97M-V_eV": 7.88}, {"dissociative attachment": "e⁻ + SiHMe3 → SiMe3⁻ + H", "eV": {"ωB97M-V": 3.13, "PBE0-D3(BJ)": 3.08, "r²SCAN-D4": 3.12, "B2GP-PLYP-D3(BJ)": 3.14, "CCSD(T)": 3.09}, "agreement": "They agree on its sign, and span 0.06 eV (2% of ωB97M-V's).", "of_which_eV": {"zero-point": -0.31, "spin–orbit": 0.0}}, {"dissociative attachment": "e⁻ + SiHMe3 → SiMe3 + H⁻", "eV": {"ωB97M-V": 3.29, "PBE0-D3(BJ)": 3.21, "r²SCAN-D4": 3.13, "B2GP-PLYP-D3(BJ)": 3.41, "CCSD(T)": 3.29}, "agreement": "They agree on its sign, and span 0.28 eV (9% of ωB97M-V's).", "of_which_eV": {"zero-point": -0.25, "spin–orbit": 0.0}}, {"ion pair": "e⁻ + SiHMe3 → SiMe3⁺ + H⁻ + e⁻", "eV": {"ωB97M-V": 9.34, "PBE0-D3(BJ)": 9.45, "r²SCAN-D4": 9.42, "B2GP-PLYP-D3(BJ)": 9.57, "CCSD(T)": 9.54}, "agreement": "They agree on its sign, and span 0.23 eV (2% of ωB97M-V's).", "of_which_eV": {"zero-point": -0.27, "spin–orbit": 0.0}}]}, {"parts": [{"species": "SiHMe2", "name": "hydridodimethylsilicon", "spins": {"SiHMe2": "doublet", "SiHMe2⁺": "singlet", "SiHMe2⁻": "singlet"}, "in_ωB97M-V_eV": {"adiabatic ionisation energy": 6.56, "adiabatic electron affinity": 1.0}}, {"species": "CH3", "name": "methyl radical", "spins": {"CH3": "doublet", "CH3⁺": "singlet", "CH3⁻": "singlet"}, "in_ωB97M-V_eV": {"adiabatic ionisation energy": 9.74, "adiabatic electron affinity": 0.05}}], "thresholds": [{"bond dissociation energy at 0 K": "SiHMe3 → SiHMe2 + CH3", "eV": {"ωB97M-V": 3.95, "PBE0-D3(BJ)": 3.74, "r²SCAN-D4": 3.57, "B2GP-PLYP-D3(BJ)": 3.79, "CCSD(T)": 3.87}, "agreement": "They agree on its sign, and span 0.38 eV (10% of ωB97M-V's).", "of_which_eV": {"zero-point": -0.23, "spin–orbit": 0.0}}, {"dissociative ionisation": "e⁻ + SiHMe3 → SiHMe2⁺ + CH3 + 2 e⁻", "eV": {"ωB97M-V": 10.52, "PBE0-D3(BJ)": 10.51, "r²SCAN-D4": 10.4, "B2GP-PLYP-D3(BJ)": 10.45, "CCSD(T)": 10.62}, "agreement": "They agree on its sign, and span 0.22 eV (2% of ωB97M-V's).", "of_which_eV": {"zero-point": -0.24, "spin–orbit": 0.0}, "dissociation_energy_of_SiHMe3⁺_into_these_in_ωB97M-V_eV": 0.9}, {"dissociative ionisation": "e⁻ + SiHMe3 → SiHMe2 + CH3⁺ + 2 e⁻", "eV": {"ωB97M-V": 13.69, "PBE0-D3(BJ)": 13.73, "r²SCAN-D4": 13.72, "B2GP-PLYP-D3(BJ)": 13.56, "CCSD(T)": 13.68}, "agreement": "They agree on its sign, and span 0.17 eV (1% of ωB97M-V's).", "of_which_eV": {"zero-point": -0.19, "spin–orbit": 0.0}, "dissociation_energy_of_SiHMe3⁺_into_these_in_ωB97M-V_eV": 4.07}, {"dissociative attachment": "e⁻ + SiHMe3 → SiHMe2⁻ + CH3", "eV": {"ωB97M-V": 2.95, "PBE0-D3(BJ)": 2.93, "r²SCAN-D4": 2.79, "B2GP-PLYP-D3(BJ)": 2.96, "CCSD(T)": 2.9}, "agreement": "They agree on its sign, and span 0.17 eV (6% of ωB97M-V's).", "of_which_eV": {"zero-point": -0.29, "spin–orbit": 0.0}}, {"dissociative attachment": "e⁻ + SiHMe3 → SiHMe2 + CH3⁻", "eV": {"ωB97M-V": 3.9, "PBE0-D3(BJ)": 3.81, "r²SCAN-D4": 3.7, "B2GP-PLYP-D3(BJ)": 3.84, "CCSD(T)": 3.82}, "agreement": "They agree on its sign, and span 0.20 eV (5% of ωB97M-V's).", "of_which_eV": {"zero-point": -0.26, "spin–orbit": 0.0}}, {"ion pair": "e⁻ + SiHMe3 → SiHMe2⁺ + CH3⁻ + e⁻", "eV": {"ωB97M-V": 10.47, "PBE0-D3(BJ)": 10.58, "r²SCAN-D4": 10.53, "B2GP-PLYP-D3(BJ)": 10.5, "CCSD(T)": 10.57}, "agreement": "They agree on its sign, and span 0.11 eV (1% of ωB97M-V's).", "of_which_eV": {"zero-point": -0.27, "spin–orbit": 0.0}}]}], "notes": ["In ωB97M-V the lowest dissociative ionisation here is e⁻ + SiHMe3 → SiMe3⁺ + H + 2 e⁻, at 10.10 eV. It's the lowest in the other methods too.", "In ωB97M-V the lowest dissociative attachment here is e⁻ + SiHMe3 → SiHMe2⁻ + CH3, at 2.95 eV. It's the lowest in the other methods too."]}, "structures": [{"species": "SiHMe3", "spin": "singlet", "in_ωB97X-D3(BJ)": {"parts": [{"part": "Si", "count": 1, "Hirshfeld_charge_e": 0.36}, {"part": "H", "count": 1, "distances_Å": {"Si–H": 1.494}, "Hirshfeld_charge_e": -0.1}, {"part": "Me", "count": 3, "distances_Å": {"Si–C": 1.873}, "Hirshfeld_charge_e": -0.09}], "angles_degrees": {"C–Si–C": [110], "C–Si–H": [109]}, "zero_point_energy_eV": 3.253, "atoms_Å": "Si 0.000 0.000 0.000; H -1.475 -0.203 0.126; C 0.873 -1.174 1.170; H 0.575 -0.989 2.214; H 1.967 -1.050 1.102; H 0.636 -2.223 0.930; C 0.405 1.774 0.445; H 0.100 2.003 1.479; H -0.111 2.480 -0.225; H 1.489 1.959 0.363; C 0.510 -0.353 -1.768; H -0.005 0.321 -2.472; H 1.596 -0.212 -1.896; H 0.267 -1.390 -2.052"}}, {"species": "SiHMe3⁺", "spin": "doublet", "⟨S²⟩_in_ωB97M-V": 0.75, "starts_relaxed": {"by the learned potential": 20, "by DFT": 2}, "in_ωB97X-D3(BJ)": {"parts": [{"part": "Si", "count": 1, "Hirshfeld_charge_e": 0.54, "Hirshfeld_spin": 0.19}, {"part": "H", "count": 1, "distances_Å": {"Si–H": 1.478}, "Hirshfeld_charge_e": -0.03, "Hirshfeld_spin": 0.02}, {"part": "Me", "count": 2, "distances_Å": {"Si–C": 1.833}, "Hirshfeld_charge_e": 0.07, "Hirshfeld_spin": 0.05}, {"part": "Me", "count": 1, "distances_Å": {"Si–C": 2.235}, "Hirshfeld_charge_e": 0.35, "Hirshfeld_spin": 0.69}], "angles_degrees": {"C–Si–C": [101, 120], "C–Si–H": [95, 117]}, "zero_point_energy_eV": 3.153, "atoms_Å": "Si 0.000 0.000 0.000; H -1.387 -0.214 -0.464; C 0.457 -0.758 1.605; H -0.334 -0.656 2.362; H 1.407 -0.367 1.998; H 0.595 -1.840 1.413; C -0.336 2.120 0.625; H -1.123 1.934 1.367; H -0.635 2.516 -0.353; H 0.673 2.350 0.989; C 1.277 0.225 -1.295; H 0.933 0.864 -2.122; H 2.223 0.614 -0.888; H 1.481 -0.779 -1.715"}}], "run_times": ["ωB97X-D3(BJ) relaxations of a neutral species, with its vibrations, and its single points in four functionals and with spin–orbit coupling, and its ions at that structure, its Hartree–Fock orbitals and its dipole in small fields, in PySCF, 5 runs (1 to 14 atoms): 6 to 498 s each on 4 vCPUs (AMD EPYC).", "CCSD(T) in a quadruple-zeta basis, in PySCF, 5 runs (13 to 14 atoms): 74 to 508 s each on 8 vCPUs (AMD EPYC, Intel Xeon).", "search over the ions' shapes, conformers and spins, with the learned potential OrbMol-v2, 4 runs (4 to 14 atoms): 24 to 48 s each on 4 vCPUs (AMD EPYC).", "ωB97X-D3(BJ) relaxations of a cation, with its vibrations, and its single points in four functionals and with spin–orbit coupling, in PySCF, 5 runs (1 to 14 atoms): 4 to 436 s each on 4 vCPUs (AMD EPYC).", "ωB97X-D3(BJ) relaxations of an anion, in PySCF (14 atoms): 58 s on 4 vCPUs (AMD EPYC).", "ωB97X-D3(BJ) relaxations of an anion, with its vibrations, and its single points in four functionals and with spin–orbit coupling, in PySCF, 4 runs (1 to 13 atoms): 4 to 260 s each on 4 vCPUs (AMD EPYC).", "CCSD(T) in a quadruple-zeta basis, in PySCF, 9 runs (1 to 10 atoms): 4 to 206 s each on 4 vCPUs (AMD EPYC)."]}